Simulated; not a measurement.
{"formula": "Cu2SbSe4", "space_group": "P-42m", "property": "Bader charges", "method": {"name": "r²SCAN, with Bader's analysis of the density", "program": "our DFT code", "known_error": "In our tests on over 100 crystals, our DFT code's and VASP's mean charges of an element differed by 0.01 e in the median, and by about 0.3 e at most, in perchlorates, where our DFT code's match a calculation with all the electrons."}, "notes": ["A Bader charge is not an oxidation state: in a salt it's usually smaller, and in an alloy it also counts how the atoms share the space.", "Our own script averages the atoms' charges, and gives any maximum of the density on a bond between two like atoms of a non-metal or metalloid to those atoms.", "Electrons between the atoms, as in an electride, count as an atom's unless the density has a maximum there.", "The values leave out spin–orbit coupling."], "structure": {"cell": {"a": 5.609, "c": 5.378}, "sites": [["Cu", "2e", 0.5, 0, 0], ["Sb", "1b", 0.5, 0.5, 0.5], ["Se", "4n", 0.2292, 0.2292, 0.2455]], "relaxed_in": "r²SCAN", "starting_structure": "a calculated one from the Alexandria database"}, "values": {"mean_charges_e": {"Cu": 0.46, "Sb": 1.11, "Se": -0.51}, "mean_basin_volumes_Å3": {"Cu": 14.7, "Sb": 22.9, "Se": 29.2}}, "ground_state": {"method": "r²SCAN", "program": "our DFT code", "energy_above_hull_meV_per_atom": 65, "magnetic_order": "none"}, "run_times": {"this_property": ["Our DFT code, r²SCAN single point with Bader charges (7 atoms, 588 k-points): 40 s on 4 vCPUs (Intel Xeon)."]}}